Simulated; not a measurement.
{"title": "HCl breaking the Si–Si back bond of (*Si)₂(*SiH)SiH, on Si(100)-(2×1), with one H on each dimer atom", "sort": "cleavage of a back bond", "process": "chemical etching, by neutral molecules or atoms in a vacuum, with no ions, light or solvent", "equation": "(*Si)₂(*SiH)SiH + HCl(g) → (*Si)(*SiH)SiHCl + *SiH", "notation": "A star marks an atom that is bound to the rest of the solid, a dot a dangling bond, and (g) one molecule or atom in the gas.", "surface": "Si(100)-(2×1), with one H on each dimer atom.", "molecules": ["HCl, hydrogen chloride"], "series": [{"series": "A molecule breaks one of a surface atom's bonds (the proton's relay: none; the surface: Si(100)-(2×1), with one H on each dimer atom; the site: 1; the bond: to *Si (a back bond); the atom's end groups: H; the atom's bonds to the solid: 3)", "what_changes": "the etchant", "here": "HCl"}, {"series": "A molecule breaks one of a surface atom's bonds (the etchant: HCl; the proton's relay: none; the surface: Si(100)-(2×1), with one H on each dimer atom; the site: 1; the atom's end groups: H; the atom's bonds to the solid: 3; the kind of bond: one to the solid)", "what_changes": "the bond", "here": "to *Si (a back bond)"}, {"series": "A molecule breaks one of a surface atom's bonds (the etchant: HCl; the proton's relay: none; the surface: Si(100)-(2×1), with one H on each dimer atom; the site: 1; the bond: to *Si (a back bond); the atom's bonds to the solid: 3)", "what_changes": "the atom's end groups", "here": "H"}, {"series": "A molecule breaks one of a surface atom's bonds (the etchant: HCl; the proton's relay: none; the surface: Si(100)-(2×1), with one H on each dimer atom; the site: 1; the bond: to *Si (a back bond); the atom's end groups: H; the atom's bonds to the solid: 3)", "what_changes": "the reacting element", "here": "Si"}, {"series": "A molecule breaks one of a surface atom's bonds (the etchant: HCl; the proton's relay: none; the surface: Si(100)-(2×1), with one H on each dimer atom; the site: 1; the atom's end groups: H; the atom's bonds to the solid: 3; the kind of bond: one to the solid)", "what_changes": "the atom's replaced neighbours, and where an atom has unlike bonds the one that breaks", "here": "none, bond to *Si (a back bond)"}, {"series": "A molecule breaks one of a surface atom's bonds (the etchant: HCl; the proton's relay: none; the surface: Si(100)-(2×1), with one H on each dimer atom; the site: 1; the bond: to *Si (a back bond); the atom's end groups: H; the atom's bonds to the solid: 3)", "what_changes": "the O atoms in its back bonds", "here": "0"}, {"series": "A molecule breaks one of a surface atom's bonds (the etchant: HCl; the proton's relay: none; the surface: Si(100)-(2×1), with one H on each dimer atom; the site: 1; the bond: to *Si (a back bond); the atom's end groups: H; the atom's bonds to the solid: 3)", "what_changes": "the dopant", "here": "none"}, {"series": "A molecule breaks one of a surface atom's bonds (the etchant: HCl; the proton's relay: none; the surface: Si(100)-(2×1), with one H on each dimer atom; the site: 1; the bond: to *Si (a back bond); the atom's end groups: H; the atom's bonds to the solid: 3)", "what_changes": "the strain, in %", "here": "0"}, {"series": "A molecule breaks one of a surface atom's bonds (the etchant: HCl; the proton's relay: none; the atom's end groups: H; the atom's bonds to the solid: 3; the kind of bond: one to the solid)", "what_changes": "the surface and its site, and where an atom has unlike bonds the one that breaks", "here": "Si(100)-(2×1), with one H on each dimer atom; site 1; (*Si)₂(*SiH)SiH; bond to *Si (a back bond)"}], "method": {"slab": "The slab was cut from the bulk crystal, with 7 atomic layers and an H-capped back. The lowest 2 layers and their H are held. For this record DFT relaxed all but the 32 held atoms of the slab's 80 (Si₅₆H₂₄), in a periodic cell of 10.87 by 10.87 Å at 90° (1.18 nm²) that is 25 Å high.", "dft": "Plane-wave PAW DFT, with a cutoff of 510 eV (around which the plane waves fade out), a 2×2 mesh of k-points shifted from Γ by 0.5 and 0.5 of a step, Gaussian smearing of 0.01 eV and a dipole correction. Each gas is one molecule in a box, at the same cutoff. Structures were converged on r²SCAN+rVV10's own forces, to 0.03 eV/Å unless a doubt says otherwise, by our optimiser, in which a learned potential only chooses the next point. Each energy is then a single point with a search for lower electronic states, magnetic ones included. The values in HSE06-D3(BJ), rev-vdW-DF2, RPBE and ωB97M-V are such single points on r²SCAN+rVV10's structures, and not those methods' own minima or saddles. RPBE has no dispersion term, so can put a state that dispersion binds, as it does a large adsorbed molecule, far too high.", "search": "Paths were searched with the potential PET-MAD (PET-MAD-S 1.6, learned from r²SCAN without spin), with D3(BJ) added. From 2 choices of reacting atoms it relaxed 285 poses with the bonds half made, tried to climb from 5 of them to saddles, and drove the bonds from 78 other starts, and found 1 path. 2 of the lowest paths were then tried in DFT. A path, or another reaction altogether, may exist. Beside those counts, a second search from 23 new starts, with another learned potential, offered DFT one further path.", "zero_point_terms": "They are harmonic, from the vibrations of 12 atoms at and around the reacting bonds, with all the others held.", "warnings": "The optimiser's points go through the program's interface for dynamics, which can warn of a trajectory's energy whenever the search jumps to an unrelated structure. A real change of electronic state at a given structure shows against its single point, and is then listed as a doubt."}, "known_errors": ["Where 17 saddles from the same search were set against experiments, mostly for small molecules on silicon and metals, r²SCAN+rVV10's energy from the gas was off by 0.38 eV on average (70% of their mean size), and too low in 16. Against seven measured activation energies of eliminations from silanes, halodisilanes and germanes in the gas, r²SCAN+rVV10 with zero-point terms was off by 0.18 eV on average (8%), and missed our mark on the changes between like reactions (0.28 eV off, or about 100% of their mean size). On those molecules ωB97M-V (7%) and CCSD(T) (5%) met our marks. The highest step of one atom's removal didn't predict the measured activation energies of eight whole etches of Si and SiO₂, and missed our mark. Three of those, all by halogens or their atoms, had a stage for which no path to a stable product was found, and the other five were off by 0.8 eV on average (about 80%).", "In a random 44 steps with a whole barrier, a harder search from another seed moved that by a mean 0.04 eV (3%), and lowered no highest saddle by over 0.05 eV, but in two it found only a barrier 0.3 or 0.5 eV (5 or 48%) higher. Of eight with a partial or stray path, it lowered one by 1.05 eV (75% of those barriers' mean). Of 11 with no barrier, it gave a saddle in one. ", "Energies are electronic ones, extrapolated to no smearing, with no zero-point, thermal or entropy terms and no spin–orbit coupling. They hold for this slab and coverage, and the slab's size wasn't varied for this case."], "doubts": ["This is the flat monohydride, whereas a wafer that was last cleaned in HF is rougher and richer in H."], "reacting_bonds": {"mechanism_searched": "The reacting Si atom gains Cl, and the Si atom from which it parts gains H.", "where_the_product's_search_began": "directly", "bonds_to_form": ["Si49–Cl81", "Si48–H82"], "bonds_to_break": ["Cl81–H82", "Si49–Si48"]}, "outcome": "No path for this step was found, so the barrier is unknown. The search ended thus: “It reacted in another way first.” The product is the lowest that a separate search with the potential found, relaxed by DFT.", "values": [{"quantity": "barrier", "definition": "No path was found.", "eV": null}, {"quantity": "adsorption energy", "definition": "The energy of the adsorbed complex less that of the reactants apart. It's negative where the gas binds, before it reacts. Only places near the reacting sites were searched.", "eV": {"r²SCAN+rVV10": -0.17, "HSE06-D3(BJ)": -0.22, "rev-vdW-DF2": -0.17, "RPBE": 0.15, "ωB97M-V": -0.19}, "agreement": "The slab's 4 methods with dispersion agree on the sign, and span 0.05 eV, or 29% of r²SCAN+rVV10's value. RPBE, without dispersion, has the opposite sign to r²SCAN+rVV10.", "zero_point_term_to_add_eV": {"r²SCAN+rVV10": 0.03}}, {"quantity": "reaction energy", "definition": "The energy of the surface after the step less that of the reactants apart. It's negative where the step releases energy.", "eV": {"r²SCAN+rVV10": -0.22, "HSE06-D3(BJ)": -0.19, "rev-vdW-DF2": -0.19, "RPBE": 0.23, "ωB97M-V": -0.28}, "agreement": "The slab's 4 methods with dispersion agree on the sign, and span 0.09 eV, or 41% of r²SCAN+rVV10's value. RPBE, without dispersion, has the opposite sign to r²SCAN+rVV10.", "zero_point_term_to_add_eV": {"r²SCAN+rVV10": 0.07}}], "states": {"about": "All of these are r²SCAN+rVV10's, unless a key names another method. An atom's number is its place in the cell, and a bonded neighbour is any atom within about 1.3 times the sum of the covalent radii, which at a saddle can be a mere contact. Energies count from the surface before the step, with any arriving gas far away. Stiff vibrations are the harmonic ones above 1300 cm⁻¹, of the atoms around the reacting bonds alone. Bader's charges are left out where their basins were doubtful, and on a slab with covalent bonds between like atoms, where their signs can mislead. Löwdin's are on another scale, and are too positive by the electrons that their orbitals miss, as their mean shows. A slab's gap and edges are those of the whole thin slab at its k-points, surface states and underside included, so they aren't the material's own. Those points omit Γ, so they can overstate even the slab's gap, and serve only to compare states. Where a molecule has no bound empty level, its LUMO is a state of its box. The dipole is the whole cell's, and is positive where its positive end is on top.", "in_order": [{"state": "the surface before the step", "is": "a minimum", "lengths_Å": {"Si49–Si48": 2.36}, "stiff_vibrations_per_cm": [2154, 2157, 2162], "bonded_neighbours_Å": {"Si48": "Si36 2.35, Si49 2.36, Si56 2.36, Si33 2.38", "Si49": "H73 1.49, Si41 2.36, Si48 2.36, Si52 2.41"}, "loewdin_charges_e": {"Si48": 0.02, "Si49": 0.15, "mean of all atoms": 0.04}, "gap_eV": {"r²SCAN+rVV10": 1.69, "HSE06-D3(BJ)": 2.12}, "band_edges_from_the_vacuum_eV": {"r²SCAN+rVV10": {"highest_filled": -5.24, "lowest_empty": -3.56}, "HSE06-D3(BJ)": {"highest_filled": -5.49, "lowest_empty": -3.37}}, "dipole_e_Å": 0.04}, {"state": "the arriving gas", "is": "a molecule of HCl", "lengths_Å": {"Cl81–H82": 1.28}, "stiff_vibrations_per_cm": [2972], "bonded_neighbours_Å": {"Cl81": "H82 1.28", "H82": "Cl81 1.28"}, "loewdin_charges_e": {"Cl81": -0.19, "H82": 0.28, "mean of all atoms": 0.05}, "homo_lumo_gap_eV": {"r²SCAN+rVV10": 7.77, "HSE06-D3(BJ)": 8.29}}, {"state": "the adsorbed complex", "is": "a minimum off the path, the lowest that was found with the gas whole, which may lie at another site", "energy_eV": -0.17, "lengths_Å": {"Cl81–H82": 1.29, "H82–H80": 1.79, "H82–Si56": 2.87}, "stiff_vibrations_per_cm": [2082, 2157, 2183, 2779], "bonded_neighbours_Å": {"Si56": "H80 1.50, Si47 2.35, Si48 2.36, Si51 2.40", "H80": "Si56 1.50", "Cl81": "H82 1.29", "H82": "Cl81 1.29"}, "loewdin_charges_e": {"Si56": 0.15, "H80": -0.08, "Cl81": -0.19, "H82": 0.25, "mean of all atoms": 0.04}, "gap_eV": {"r²SCAN+rVV10": 1.68, "HSE06-D3(BJ)": 2.11}, "dipole_e_Å": -0.04}, {"state": "the surface after the step", "is": "a minimum", "energy_eV": -0.22, "lengths_Å": {"Si49–Cl81": 2.08, "Si48–H82": 1.48, "Cl81–H82": 2.61, "Si49–Si48": 3.64}, "stiff_vibrations_per_cm": [2133, 2153, 2177, 2190], "bonded_neighbours_Å": {"Si48": "H82 1.48, Si36 2.34, Si33 2.34, Si56 2.35", "Si49": "H73 1.49, Cl81 2.08, Si52 2.38, Si41 2.41", "Cl81": "Si49 2.08", "H82": "Si48 1.48"}, "loewdin_charges_e": {"Si48": 0.15, "Si49": 0.48, "Cl81": -0.24, "H82": -0.09, "mean of all atoms": 0.04}, "gap_eV": {"r²SCAN+rVV10": 1.78, "HSE06-D3(BJ)": 2.22}, "band_edges_from_the_vacuum_eV": {"r²SCAN+rVV10": {"highest_filled": -5.47, "lowest_empty": -3.69}, "HSE06-D3(BJ)": {"highest_filled": -5.73, "lowest_empty": -3.51}}, "dipole_e_Å": -0.11}]}, "structures": {"about": "Positions in Å of the reacting groups and the atoms that hold them, with the vacuum along +z. The minima and saddles are r²SCAN+rVV10's. The slab is periodic in its plane, so two bonded atoms may be printed a cell apart.", "the surface before the step": "Si33 0.00 5.44 12.49; Si36 2.72 2.72 12.23; Si41 4.15 6.72 13.72; Si48 1.44 4.00 13.72; Si49 3.23 4.93 14.94; Si52 4.93 3.23 14.94; Si56 0.51 2.21 14.94; H73 2.85 5.31 16.34", "the surface after the step": "Si33 -0.07 5.44 12.40; Si36 2.73 2.73 12.22; Si41 4.22 6.72 13.86; Si48 1.31 3.97 13.60; Si49 4.06 5.15 15.67; Si52 5.10 3.10 15.02; Si56 0.49 2.23 14.94; H73 5.12 5.64 16.61; Cl81 2.42 5.09 16.94; H82 2.19 4.89 14.35"}, "run_times": ["search for the step's paths with the learned potential PET-MAD and D3(BJ), 2 runs (82 atoms): 2,806 to 7,696 s each on 16 vCPUs (AMD EPYC).", "starts for a second search with the learned potential PET-MAD and D3(BJ), 2 runs (82 atoms): 168 to 312 s each on 8 vCPUs (AMD EPYC).", "searches for saddles and their ends with a learned potential, and not DFT, 2 runs (82 atoms): 65 to 81 s each on one shared H100.", "r²SCAN+rVV10 relaxation, with the learned potential PET-MAD choosing the steps, 6 runs (80 to 82 atoms): 26 to 51 s each on 16 vCPUs (AMD EPYC).", "r²SCAN+rVV10 single point, with a search for lower electronic states, 6 runs (80 to 82 atoms): 41 to 123 s each on 16 vCPUs (AMD EPYC, Intel Xeon).", "r²SCAN+rVV10 relaxation of a molecule in the DFT code, with the learned potential PET-MAD choosing the steps (2 atoms): 11 s on 8 vCPUs (AMD EPYC).", "r²SCAN+rVV10 single point of a molecule in the DFT code, with a search for lower electronic states (2 atoms): 14 s on 8 vCPUs (AMD EPYC).", "r²SCAN+rVV10 search for saddles and their ends in the DFT code, with the learned potential PET-MAD choosing the steps, 2 runs (82 atoms): 1,314 to 3,018 s each on 16 vCPUs (AMD EPYC).", "search for the lowest product with the learned potential PET-MAD and D3(BJ) (82 atoms): 122 s on 16 vCPUs (Intel Xeon).", "rev-vdW-DF2 single point of a molecule in the DFT code, with a search for lower electronic states (2 atoms): 8 s on 8 vCPUs (AMD EPYC).", "RPBE single point of a molecule in the DFT code, with a search for lower electronic states (2 atoms): 5 s on 8 vCPUs (AMD EPYC).", "HSE06-D3(BJ) single point of a molecule in the DFT code, with a search for lower electronic states (2 atoms): 11 s on 8 vCPUs (AMD EPYC).", "ωB97M-V single point of a molecule in the DFT code, with a search for lower electronic states (2 atoms): 29 s on 8 vCPUs (AMD EPYC).", "rev-vdW-DF2 single point, with a search for lower electronic states, 4 runs (80 to 82 atoms): 26 to 60 s each on 16 vCPUs (AMD EPYC, Intel Xeon).", "RPBE single point, with a search for lower electronic states, 4 runs (80 to 82 atoms): 24 to 40 s each on 16 vCPUs (AMD EPYC).", "HSE06-D3(BJ) single point, with a search for lower electronic states, 4 runs (80 to 82 atoms): 13 to 16 s each on one H200.", "ωB97M-V single point, with a search for lower electronic states, 4 runs (80 to 82 atoms): 27 to 30 s each on one H200.", "r²SCAN+rVV10 force constants by finite differences in the DFT code, 4 runs (80 to 82 atoms): 239 to 511 s each on 16 vCPUs (AMD EPYC).", "r²SCAN+rVV10 force constants by finite differences in the DFT code (2 atoms): 21 s on 8 vCPUs (AMD EPYC).", "single points on a second search's paths with the learned potential PET-MAD and D3(BJ) (82 atoms): 35 s on 4 vCPUs (AMD EPYC)."]}